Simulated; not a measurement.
{"formula": "Cu2ZnGeSe2S2", "space_group": "Pmn2_1", "property": "point defect", "of": {"defect": "Mg on Cu's site"}, "method": {"name": "HSE06 supercell at one k-point, with the atoms held where r²SCAN left them after a search in PBEsol, and corrected for its size", "program": "VASP 6.6.1, with our DFT code for the band gap and the permittivities, and pydefect 0.10.1 for the correction"}, "notes": ["Charges from +1 to −1 were calculated, in a supercell of 64 atoms whose images lie 12.0 Å apart. There, at one mean-value k-point, away from Γ, VASP relaxed ten defect structures with PBEsol, and then, with r²SCAN, the best at each charge that the defect held. A relaxation stops, often at its first step in the second functional, once it is predicted to gain under 4 meV more in the first or 8 meV in the second, and that gain is counted. One that runs out of steps may have up to 50 meV left. The size correction (after Kumagai and Oba) uses a static permittivity of 10.4 to 11.2 by axis.", "Only the nearest neighbours are listed, so longer bonds may be left out.", "A shallow level's depth isn't the hybrid's own, since the model takes its mass and permittivity from the study in r²SCAN.", "The remaining notes are on the crystal's structure and ground state.", "r²SCAN puts Cu's and Ag's filled d levels too high, so such a compound's gap is typically 0.6 to 1.1 eV too narrow, and can close."], "caution": "Some of these results are doubtful; see the notes after them.", "values": {"host_band_gap_eV": 1.45, "stable_charges": [1, 0], "further_charges_may_be_stable": true, "transition_levels": [{"charges": "+1/0", "above_valence_band_eV": 1.44, "below_conduction_band_eV": 0.02, "kind": "shallow donor"}]}, "structure": {"cell": {"a": 7.672, "b": 6.646, "c": 6.309}, "sites": [["Cu", "4b", 0.249, 0.1895, 0], ["Zn", "2a", 0, 0.3541, 0.485], ["Ge", "2a", 0, 0.6616, 0.9889], ["Se", "4b", 0.2479, 0.8385, 0.1195], ["S", "2a", 0, 0.3431, 0.1126], ["S", "2a", 0, 0.6768, 0.6288]], "relaxed_in": "r²SCAN", "starting_structure": "a calculated one from the Materials Project"}, "ground_state": {"method": "r²SCAN", "program": "our DFT code", "energy_above_hull_meV_per_atom": 7, "magnetic_order": "none"}, "notes_on_the_results": {"notes": ["VASP then ran HSE06 on two of the defect's structures and on the perfect cell, with the atoms held. Those are the states that were stable in r²SCAN or might become so, and the hybrid hasn't tested any other charge. The valence-band top is the perfect cell's highest level, moved by r²SCAN's step from its k-point to the true top, and the gap of 1.5 eV is HSE06's by our DFT code.", "As the Fermi level rises through the gap, the defect's charge goes from +1 to 0. (+1/0) is shallow: no deeper state of its electron was found, and a hydrogen-like model with a calculated band mass of 0.16 free-electron masses binds it by roughly 0.018 eV. No negative state was found to be stable in the gap.", "Counting from the valence-band top, the study from r²SCAN's energies, in the same gap, has (+1/0) shallow, about 0.018 eV from the conduction-band bottom by a hydrogen-like model.", "At a charge of +1, it has 2 S at 2.41 Å and 2 Se at 2.52 Å, where Cu had 2 S at 2.28 Å and 2 Se at 2.41 to 2.45 Å.", "In HSE06 some of the charge is in a band at a charge of 0, so that state is left out.", "At a charge of −1 the extra electrons spread widely from each of the search's usual starting structures that settled in PBEsol, whose conduction band lies too low. So four distorted starting structures were relaxed again at a k-point where that band lies 0.52 eV higher. None gave a settled structure with those electrons localised in the gap. A DX centre isn't ruled out.", "These further numbers aren't settled. A state at a charge of 0 isn't counted, since some of the charge is in a band. If it is counted, then by HSE06's own states, at +1 and 0, (+1/0) lies 0.17 eV inside the conduction band. The energy of so spread an electron depends on the cell. At its one k-point, the perfect crystal's lowest empty level lies 0.39 eV above the conduction-band bottom, and the electron gains up to 0.10 eV by exchange with itself.", "The remaining notes are on the crystal's structure and ground state.", "Learned potentials relaxed some other structures of this formula and put them higher, and DFT didn't calculate them, so one may still be lower."], "on_the_method": {"known_error": "Twenty donors' levels were 0.13 eV from measured ones on average, but the eight deeper than 0.1 eV were 0.3 off and the worst 1.2."}}, "run_times": {"this_property": ["Our DFT code, r²SCAN single point (16 atoms, 36 k-points): 24 s on 4 vCPUs (Intel Xeon Platinum 8488C).", "Our DFT code, HSE06 single point (16 atoms, 54 k-points): 2.1 min on 16 vCPUs (Intel Xeon).", "Our DFT code, r²SCAN single point with band energies (16 atoms, 64 k-points, bands at 4 k-points): 47 s on 4 vCPUs (Intel Xeon Platinum 8259CL).", "Our DFT code, r²SCAN DFPT Γ-point phonons, permittivity and Born charges with their ground state (16 atoms, 120 k-points, further k-points of its own for the field's response): 3.0 min on 16 vCPUs (AMD EPYC).", "pydefect, finite-size charge corrections, 10 runs: 2 to 3 s each on 4 vCPUs, summing to 24 s.", "Its runs, timed or not, include those on the perfect crystal, and the semilocal search for the defect's structures."]}}